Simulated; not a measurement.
{"series": "Loss of X from BMe2X as a radical, in the gas", "what_changes": "the ligand X", "about": "These values are gathered from the members' own records, and the series may have further members that aren't given here. A pair of members is compared in the methods that have both. The methods disagree on it if two put it in opposite orders, each by more than any stated margin, and it's otherwise too close to tell if one is within that margin. Signs are counted likewise. A percentage is null where the mean size is within the margin. Agreement between methods doesn't show that they're right.", "quantities": [{"quantity": "the reaction's enthalpy at 298 K, in kJ/mol", "methods_and_checks": ["Single points, in Gaussian bases, on PBE0-D3(BJ) structures, with shared vibrational and spin–orbit terms. CCSD(T) is in a triple-zeta basis, with MP2's correction to quadruple zeta. A member may never have been made. The check that follows covers only the members that are marked as within it. On 36 measured main-group bond enthalpies (nearly all to H, halogens or alkyls, and none of them to Ga or In), ωB97M-V is off by a mean of 10 kJ/mol (3.1%), and passes the marks that were set beforehand."], "members": [{"member": "BCpMe2 (X = Cp)", "ωB97M-V": 363.9, "PBE0-D3(BJ)": 350.1, "r²SCAN-D4": 333.5, "ωB97M(2)": 367.9, "CCSD(T)": 362.0}, {"member": "B(allyl)Me2 (X = allyl, allyl)", "note": "The DFT code warned of allyl in CCSD(T) (reference not lowest), so that method's value is less sure.", "ωB97M-V": 370.7, "PBE0-D3(BJ)": 348.2, "r²SCAN-D4": 324.8, "ωB97M(2)": 371.3, "CCSD(T)": 363.7}, {"member": "BHMe2 (X = H)", "ωB97M-V": 437.7, "PBE0-D3(BJ)": 414.7, "r²SCAN-D4": 411.5, "ωB97M(2)": 435.3, "CCSD(T)": 433.7}, {"member": "BMe3 (X = Me)", "ωB97M-V": 439.2, "PBE0-D3(BJ)": 420.7, "r²SCAN-D4": 399.6, "ωB97M(2)": 437.4, "CCSD(T)": 428.7}, {"member": "BMe2Et (X = Et)", "ωB97M-V": 423.4, "PBE0-D3(BJ)": 402.3, "r²SCAN-D4": 381.4, "ωB97M(2)": 423.2, "CCSD(T)": 416.3}, {"member": "BMe2(nPr) (X = nPr, propyl)", "ωB97M-V": 425.6, "PBE0-D3(BJ)": 404.3, "r²SCAN-D4": 383.8, "ωB97M(2)": 425.4, "CCSD(T)": 418.5}, {"member": "BMe2(iPr) (X = iPr, isopropyl)", "ωB97M-V": 405.8, "PBE0-D3(BJ)": 381.6, "r²SCAN-D4": 361.1, "ωB97M(2)": 407.5, "CCSD(T)": 402.5}, {"member": "BMe2(nBu) (X = nBu, butyl)", "ωB97M-V": 425.9, "PBE0-D3(BJ)": 404.5, "r²SCAN-D4": 383.9, "ωB97M(2)": 425.6, "CCSD(T)": 418.8}, {"member": "BMe2(iBu) (X = iBu, isobutyl)", "ωB97M-V": 427.7, "PBE0-D3(BJ)": 405.8, "r²SCAN-D4": 385.3, "ωB97M(2)": 426.9, "CCSD(T)": 420.1}, {"member": "BMe2(tBu) (X = tBu, tert-butyl)", "ωB97M-V": 394.8, "PBE0-D3(BJ)": 366.3, "r²SCAN-D4": 346.7, "ωB97M(2)": 397.4, "CCSD(T)": 393.5}, {"member": "BMe2(CH2tBu) (X = CH2tBu, neopentyl)", "ωB97M-V": 422.7, "PBE0-D3(BJ)": 400.2, "r²SCAN-D4": 379.2, "ωB97M(2)": 421.0, "CCSD(T)": 414.3}, {"member": "BMe2(CH2SiMe3) (X = CH2SiMe3, trimethylsilylmethyl)", "ωB97M-V": 447.3, "PBE0-D3(BJ)": 428.3, "r²SCAN-D4": 407.5, "ωB97M(2)": 446.1, "CCSD(T)": 438.5}, {"member": "BMe2(CH2Ph) (X = CH2Ph, benzyl)", "ωB97M-V": 386.7, "PBE0-D3(BJ)": 364.5, "r²SCAN-D4": 342.4, "ωB97M(2)": 386.9, "CCSD(T)": 378.5}, {"member": "BMe2(CF3) (X = CF3, trifluoromethyl)", "ωB97M-V": 452.1, "PBE0-D3(BJ)": 419.8, "r²SCAN-D4": 407.5, "ωB97M(2)": 446.8, "CCSD(T)": 442.1}, {"member": "BMe2(vinyl) (X = vinyl, vinyl)", "ωB97M-V": 481.4, "PBE0-D3(BJ)": 462.1, "r²SCAN-D4": 440.8, "ωB97M(2)": 482.7, "CCSD(T)": 474.8}, {"member": "BMe2Ph (X = Ph)", "ωB97M-V": 492.8, "PBE0-D3(BJ)": 471.3, "r²SCAN-D4": 448.6, "ωB97M(2)": 494.1, "CCSD(T)": 486.0}, {"member": "BMe2(SiH3) (X = SiH3, silyl)", "ωB97M-V": 357.6, "PBE0-D3(BJ)": 339.4, "r²SCAN-D4": 323.1, "ωB97M(2)": 353.6, "CCSD(T)": 349.8}, {"member": "BMe2(SiMe3) (X = SiMe3, trimethylsilyl)", "ωB97M-V": 361.3, "PBE0-D3(BJ)": 337.8, "r²SCAN-D4": 321.8, "ωB97M(2)": 355.9, "CCSD(T)": 353.9}, {"member": "BMe2(SiCl3) (X = SiCl3, trichlorosilyl)", "ωB97M-V": 380.0, "PBE0-D3(BJ)": 358.9, "r²SCAN-D4": 340.9, "ωB97M(2)": 377.1, "CCSD(T)": 373.8}, {"member": "BMe2F (X = F)", "ωB97M-V": 712.9, "PBE0-D3(BJ)": 689.0, "r²SCAN-D4": 690.5, "ωB97M(2)": 708.2, "CCSD(T)": 707.6}, {"member": "BMe2Cl (X = Cl)", "ωB97M-V": 528.3, "PBE0-D3(BJ)": 513.8, "r²SCAN-D4": 508.2, "ωB97M(2)": 524.0, "CCSD(T)": 516.7}, {"member": "BMe2Br (X = Br)", "ωB97M-V": 441.0, "PBE0-D3(BJ)": 436.6, "r²SCAN-D4": 431.5, "ωB97M(2)": 446.9, "CCSD(T)": 444.2}, {"member": "BMe2I (X = I)", "ωB97M-V": 352.3, "PBE0-D3(BJ)": 352.3, "r²SCAN-D4": 342.6, "ωB97M(2)": 361.3, "CCSD(T)": 359.5}, {"member": "BMe2(NCO) (X = NCO, isocyanato)", "ωB97M-V": 572.1, "PBE0-D3(BJ)": 562.1, "r²SCAN-D4": 546.7, "ωB97M(2)": 574.4, "CCSD(T)": 565.4}, {"member": "BMe2(NH2) (X = NH2, amido)", "ωB97M-V": 575.2, "PBE0-D3(BJ)": 555.4, "r²SCAN-D4": 538.1, "ωB97M(2)": 576.0, "CCSD(T)": 566.7}, {"member": "BMe2(NHMe) (X = NHMe, methylamido)", "ωB97M-V": 548.9, "PBE0-D3(BJ)": 527.8, "r²SCAN-D4": 508.7, "ωB97M(2)": 551.8, "CCSD(T)": 545.6}, {"member": "BMe2(NHEt) (X = NHEt, ethylamido)", "ωB97M-V": 548.5, "PBE0-D3(BJ)": 527.4, "r²SCAN-D4": 508.2, "ωB97M(2)": 551.7, "CCSD(T)": 546.1}, {"member": "BMe2(NHiPr) (X = NHiPr, isopropylamido)", "ωB97M-V": 552.7, "PBE0-D3(BJ)": 531.3, "r²SCAN-D4": 512.3, "ωB97M(2)": 555.5, "CCSD(T)": 549.4}, {"member": "BMe2(NHtBu) (X = NHtBu, tert-butylamido)", "ωB97M-V": 542.7, "PBE0-D3(BJ)": 520.2, "r²SCAN-D4": 500.5, "ωB97M(2)": 544.7, "CCSD(T)": 538.7}, {"member": "BMe2(NMe2) (X = NMe2, dimethylamido)", "ωB97M-V": 519.6, "PBE0-D3(BJ)": 497.4, "r²SCAN-D4": 476.7, "ωB97M(2)": 524.4, "CCSD(T)": 520.2}, {"member": "BMe2(NEtMe) (X = NEtMe, ethylmethylamido)", "ωB97M-V": 517.4, "PBE0-D3(BJ)": 494.5, "r²SCAN-D4": 473.8, "ωB97M(2)": 522.0, "CCSD(T)": 518.5}, {"member": "BMe2(NEt2) (X = NEt2, diethylamido)", "ωB97M-V": 517.3, "PBE0-D3(BJ)": 493.4, "r²SCAN-D4": 473.0, "ωB97M(2)": 521.7, "CCSD(T)": 518.7}, {"member": "BMe2(NiPr2) (X = NiPr2, diisopropylamido)", "ωB97M-V": 503.6, "PBE0-D3(BJ)": 478.9, "r²SCAN-D4": 456.6, "ωB97M(2)": 505.6, "CCSD(T)": 501.9}, {"member": "BMe2(NC4H8) (X = NC4H8, pyrrolidino)", "ωB97M-V": 521.4, "PBE0-D3(BJ)": 497.3, "r²SCAN-D4": 477.4, "ωB97M(2)": 525.4, "CCSD(T)": 520.4}, {"member": "BMe2(NSi2H6) (X = NSi2H6, disilylamido)", "ωB97M-V": 569.0, "PBE0-D3(BJ)": 546.1, "r²SCAN-D4": 524.0, "ωB97M(2)": 572.8, "CCSD(T)": 567.8}, {"member": "BMe2(hmds) (X = hmds, bis(trimethylsilyl)amido)", "ωB97M-V": 542.1, "PBE0-D3(BJ)": 516.1, "r²SCAN-D4": 494.6, "ωB97M(2)": 542.7, "CCSD(T)": 539.2}, {"member": "BMe2(OH) (X = OH, hydroxo)", "ωB97M-V": 626.6, "PBE0-D3(BJ)": 604.7, "r²SCAN-D4": 596.5, "ωB97M(2)": 627.2, "CCSD(T)": 622.6}, {"member": "BMe2(OMe) (X = OMe, methoxo)", "ωB97M-V": 570.2, "PBE0-D3(BJ)": 543.8, "r²SCAN-D4": 532.3, "ωB97M(2)": 574.2, "CCSD(T)": 574.5}, {"member": "BMe2(OEt) (X = OEt, ethoxo)", "ωB97M-V": 570.3, "PBE0-D3(BJ)": 543.4, "r²SCAN-D4": 531.9, "ωB97M(2)": 574.9, "CCSD(T)": 575.8}, {"member": "BMe2(OiPr) (X = OiPr, isopropoxo)", "ωB97M-V": 578.1, "PBE0-D3(BJ)": 551.3, "r²SCAN-D4": 539.1, "ωB97M(2)": 581.4, "CCSD(T)": 581.3}, {"member": "BMe2(OtBu) (X = OtBu, tert-butoxo)", "ωB97M-V": 565.8, "PBE0-D3(BJ)": 538.6, "r²SCAN-D4": 525.8, "ωB97M(2)": 568.0, "CCSD(T)": 568.4}, {"member": "BMe2(OCH2CF3) (X = OCH2CF3, 2,2,2-trifluoroethoxo)", "ωB97M-V": 578.1, "PBE0-D3(BJ)": 551.0, "r²SCAN-D4": 539.5, "ωB97M(2)": 581.5, "CCSD(T)": 582.2}, {"member": "BMe2(OPh) (X = OPh, phenoxo)", "ωB97M-V": 499.2, "PBE0-D3(BJ)": 475.5, "r²SCAN-D4": 460.1, "ωB97M(2)": 500.9, "CCSD(T)": 496.1}, {"member": "BMe2(OSiH3) (X = OSiH3, siloxo)", "ωB97M-V": 626.5, "PBE0-D3(BJ)": 601.7, "r²SCAN-D4": 589.3, "ωB97M(2)": 629.2, "CCSD(T)": 628.9}, {"member": "BMe2(OSiMe3) (X = OSiMe3, trimethylsiloxo)", "ωB97M-V": 627.5, "PBE0-D3(BJ)": 601.8, "r²SCAN-D4": 588.1, "ωB97M(2)": 628.9, "CCSD(T)": 629.6}, {"member": "BMe2(SH) (X = SH, sulfanyl)", "ωB97M-V": 462.1, "PBE0-D3(BJ)": 450.6, "r²SCAN-D4": 439.9, "ωB97M(2)": 461.9, "CCSD(T)": 454.7}, {"member": "BMe2(SMe) (X = SMe, methanethiolato)", "ωB97M-V": 448.0, "PBE0-D3(BJ)": 434.8, "r²SCAN-D4": 424.0, "ωB97M(2)": 449.2, "CCSD(T)": 443.5}, {"member": "BMe2(StBu) (X = StBu, tert-butanethiolato)", "ωB97M-V": 442.6, "PBE0-D3(BJ)": 429.2, "r²SCAN-D4": 417.7, "ωB97M(2)": 443.2, "CCSD(T)": 438.0}, {"member": "BMe2(O2CH) (X = O2CH, formato)", "note": "CCSD(T) is unsure for O2CH, whose T1 diagnostic is 0.050. The DFT code warned of O2CH in CCSD(T) (other roots, reference not lowest), so that method's value is less sure.", "ωB97M-V": 563.1, "PBE0-D3(BJ)": 527.3, "r²SCAN-D4": 500.0, "ωB97M(2)": 559.9, "CCSD(T)": 560.9}, {"member": "BMe2(OAc) (X = OAc, acetato)", "note": "The DFT code warned of OAc in CCSD(T) (other roots, reference not lowest), so that method's value is less sure.", "ωB97M-V": 570.1, "PBE0-D3(BJ)": 535.7, "r²SCAN-D4": 510.0, "ωB97M(2)": 564.3, "CCSD(T)": 563.3}, {"member": "BMe2(acac) (X = acac, acetylacetonato)", "ωB97M-V": 553.5, "PBE0-D3(BJ)": 536.1, "r²SCAN-D4": 524.7, "ωB97M(2)": 555.9, "CCSD(T)": 548.7}, {"member": "BMe2(hfac) (X = hfac, hexafluoroacetylacetonato)", "ωB97M-V": 554.0, "PBE0-D3(BJ)": 538.6, "r²SCAN-D4": 528.0, "ωB97M(2)": 556.8, "CCSD(T)": 550.1}, {"member": "BMe2(Me-amd) (X = Me-amd, N,N'-dimethylacetamidinato)", "note": "The DFT code warned of Me-amd in CCSD(T) (reference not lowest), so that method's value is less sure.", "ωB97M-V": 501.6, "PBE0-D3(BJ)": 488.7, "r²SCAN-D4": 462.7, "ωB97M(2)": 506.9, "CCSD(T)": 500.4}, {"member": "BMe2(dmae) (X = dmae, 2-dimethylaminoethoxo)", "ωB97M-V": 584.8, "PBE0-D3(BJ)": 546.3, "r²SCAN-D4": 519.2, "ωB97M(2)": 590.9, "CCSD(T)": 597.4}, {"member": "BMe2(dmp) (X = dmp, 3-dimethylaminopropyl)", "ωB97M-V": 491.3, "PBE0-D3(BJ)": 467.3, "r²SCAN-D4": 442.4, "ωB97M(2)": 497.0, "CCSD(T)": 492.7}], "agreement": {"margin": 4.0, "all methods": {"on_each_member's_sign": {"agree": 55, "disagree": 0}, "on_each_pair's_order": {"agree": 1358, "disagree": 45, "too_close_to_tell": 82}}, "PBE0-D3(BJ) against ωB97M-V": {"on_each_member's_sign": {"agree": 55, "disagree": 0}, "on_each_pair's_order": {"agree": 1398, "disagree": 16, "too_close_to_tell": 71}, "mean_difference": -21.6, "mean_absolute_difference_as_percent_of_the_mean_size": 4.3, "mean_absolute_difference_in_changes_between_members_as_percent_of_their_mean_size": 7.6}, "r²SCAN-D4 against ωB97M-V": {"on_each_member's_sign": {"agree": 55, "disagree": 0}, "on_each_pair's_order": {"agree": 1377, "disagree": 34, "too_close_to_tell": 74}, "mean_difference": -38.5, "mean_absolute_difference_as_percent_of_the_mean_size": 7.7, "mean_absolute_difference_in_changes_between_members_as_percent_of_their_mean_size": 12.1}, "ωB97M(2) against ωB97M-V": {"on_each_member's_sign": {"agree": 55, "disagree": 0}, "on_each_pair's_order": {"agree": 1412, "disagree": 2, "too_close_to_tell": 71}, "mean_difference": 1.24, "mean_absolute_difference_as_percent_of_the_mean_size": 0.6, "mean_absolute_difference_in_changes_between_members_as_percent_of_their_mean_size": 3.9}, "CCSD(T) against ωB97M-V": {"on_each_member's_sign": {"agree": 55, "disagree": 0}, "on_each_pair's_order": {"agree": 1407, "disagree": 6, "too_close_to_tell": 72}, "mean_difference": -3.09, "mean_absolute_difference_as_percent_of_the_mean_size": 1.0, "mean_absolute_difference_in_changes_between_members_as_percent_of_their_mean_size": 5.8}}}, {"quantity": "the length of the bond that breaks, in Å", "methods_and_checks": ["Relaxed in PBE0-D3(BJ), in the DFT code. On 33 measured gas-phase bond lengths, PBE0-D3(BJ) is off by a mean of 0.009 Å (0.5%), and passes the marks that were set beforehand."], "members": [{"member": "BHMe2 (X = H)", "PBE0-D3(BJ)": 1.204}, {"member": "BMe3 (X = Me)", "PBE0-D3(BJ)": 1.568}, {"member": "BMe2Et (X = Et)", "PBE0-D3(BJ)": 1.571}, {"member": "BMe2(nPr) (X = nPr, propyl)", "PBE0-D3(BJ)": 1.571}, {"member": "BMe2(iPr) (X = iPr, isopropyl)", "PBE0-D3(BJ)": 1.578}, {"member": "BMe2(nBu) (X = nBu, butyl)", "PBE0-D3(BJ)": 1.571}, {"member": "BMe2(iBu) (X = iBu, isobutyl)", "PBE0-D3(BJ)": 1.571}, {"member": "BMe2(tBu) (X = tBu, tert-butyl)", "PBE0-D3(BJ)": 1.59}, {"member": "BMe2(CH2tBu) (X = CH2tBu, neopentyl)", "PBE0-D3(BJ)": 1.574}, {"member": "BMe2(CH2SiMe3) (X = CH2SiMe3, trimethylsilylmethyl)", "PBE0-D3(BJ)": 1.548}, {"member": "BMe2(CH2Ph) (X = CH2Ph, benzyl)", "PBE0-D3(BJ)": 1.581}, {"member": "BMe2(CF3) (X = CF3, trifluoromethyl)", "PBE0-D3(BJ)": 1.616}, {"member": "BMe2(vinyl) (X = vinyl, vinyl)", "PBE0-D3(BJ)": 1.558}, {"member": "BMe2Ph (X = Ph)", "PBE0-D3(BJ)": 1.563}, {"member": "BMe2(SiH3) (X = SiH3, silyl)", "PBE0-D3(BJ)": 2.031}, {"member": "BMe2(SiMe3) (X = SiMe3, trimethylsilyl)", "PBE0-D3(BJ)": 2.033}, {"member": "BMe2(SiCl3) (X = SiCl3, trichlorosilyl)", "PBE0-D3(BJ)": 2.021}, {"member": "BMe2F (X = F)", "PBE0-D3(BJ)": 1.338}, {"member": "BMe2Cl (X = Cl)", "PBE0-D3(BJ)": 1.772}, {"member": "BMe2Br (X = Br)", "PBE0-D3(BJ)": 1.935}, {"member": "BMe2I (X = I)", "PBE0-D3(BJ)": 2.156}, {"member": "BMe2(NCO) (X = NCO, isocyanato)", "PBE0-D3(BJ)": 1.431}, {"member": "BMe2(NH2) (X = NH2, amido)", "PBE0-D3(BJ)": 1.399}, {"member": "BMe2(NHMe) (X = NHMe, methylamido)", "PBE0-D3(BJ)": 1.399}, {"member": "BMe2(NHEt) (X = NHEt, ethylamido)", "PBE0-D3(BJ)": 1.399}, {"member": "BMe2(NHiPr) (X = NHiPr, isopropylamido)", "PBE0-D3(BJ)": 1.399}, {"member": "BMe2(NHtBu) (X = NHtBu, tert-butylamido)", "PBE0-D3(BJ)": 1.401}, {"member": "BMe2(NMe2) (X = NMe2, dimethylamido)", "PBE0-D3(BJ)": 1.405}, {"member": "BMe2(NEtMe) (X = NEtMe, ethylmethylamido)", "PBE0-D3(BJ)": 1.405}, {"member": "BMe2(NEt2) (X = NEt2, diethylamido)", "PBE0-D3(BJ)": 1.403}, {"member": "BMe2(NiPr2) (X = NiPr2, diisopropylamido)", "PBE0-D3(BJ)": 1.407}, {"member": "BMe2(NC4H8) (X = NC4H8, pyrrolidino)", "PBE0-D3(BJ)": 1.399}, {"member": "BMe2(NSi2H6) (X = NSi2H6, disilylamido)", "PBE0-D3(BJ)": 1.434}, {"member": "BMe2(hmds) (X = hmds, bis(trimethylsilyl)amido)", "PBE0-D3(BJ)": 1.433}, {"member": "BMe2(OH) (X = OH, hydroxo)", "PBE0-D3(BJ)": 1.365}, {"member": "BMe2(OMe) (X = OMe, methoxo)", "PBE0-D3(BJ)": 1.361}, {"member": "BMe2(OEt) (X = OEt, ethoxo)", "PBE0-D3(BJ)": 1.361}, {"member": "BMe2(OiPr) (X = OiPr, isopropoxo)", "PBE0-D3(BJ)": 1.358}, {"member": "BMe2(OtBu) (X = OtBu, tert-butoxo)", "PBE0-D3(BJ)": 1.357}, {"member": "BMe2(OCH2CF3) (X = OCH2CF3, 2,2,2-trifluoroethoxo)", "PBE0-D3(BJ)": 1.371}, {"member": "BMe2(OPh) (X = OPh, phenoxo)", "PBE0-D3(BJ)": 1.371}, {"member": "BMe2(OSiH3) (X = OSiH3, siloxo)", "PBE0-D3(BJ)": 1.368}, {"member": "BMe2(OSiMe3) (X = OSiMe3, trimethylsiloxo)", "PBE0-D3(BJ)": 1.359}, {"member": "BMe2(SH) (X = SH, sulfanyl)", "PBE0-D3(BJ)": 1.796}, {"member": "BMe2(SMe) (X = SMe, methanethiolato)", "PBE0-D3(BJ)": 1.787}, {"member": "BMe2(StBu) (X = StBu, tert-butanethiolato)", "PBE0-D3(BJ)": 1.785}]}]}